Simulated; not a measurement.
{"formula": "PdPt3Ge2", "space_group": "Pmc2_1", "property": "electric field gradients and quadrupole couplings", "method": {"name": "r²SCAN", "program": "our DFT code", "known_error": "These runs use's own PAW data, which differ from the ground state's."}, "notes": ["The gradients are for atoms at rest. Vzz is the tensor's principal value of largest size. A coupling is the size of eQVzz/h, for the isotope's tabulated quadrupole moment Q (Stone, IAEA, INDC(NDS)-0833, 2021). A site's number counts its element's sites in the structure's order.", "Spin–orbit coupling is left out, which can move the gradients at and beside Pt. In our tests it moved some heavy elements' by next to nothing, and Bi's in Bi₂Se₃ by over half."], "caution": "Some of these results are doubtful; see the notes after them.", "values": {"sites": {"Pd": {"Vzz_1e21_V_per_m2": 1.57, "asymmetry": 0.74, "isotope": "105Pd", "quadrupole_coupling_size_MHz": 25.0, "highest_NQR_line_MHz": 6.91}, "Pt1": {"Vzz_1e21_V_per_m2": 5.7, "asymmetry": 0.61, "Vzz_axis": "at 43° to its shortest bond (to Ge)"}, "Pt2": {"Vzz_1e21_V_per_m2": 4.4, "asymmetry": 0.06, "Vzz_axis": "at 39° to its shortest bond (to Ge)"}, "Pt3": {"Vzz_1e21_V_per_m2": -2.67, "asymmetry": 0.69, "Vzz_axis": "at 61° to its shortest bond (to Ge)"}, "Ge1": {"Vzz_1e21_V_per_m2": -6.09, "asymmetry": 0.24, "isotope": "73Ge", "quadrupole_coupling_size_MHz": 28.8, "highest_NQR_line_MHz": 4.78}, "Ge2": {"Vzz_1e21_V_per_m2": -5.14, "asymmetry": 0.93, "isotope": "73Ge", "quadrupole_coupling_size_MHz": 24.4, "highest_NQR_line_MHz": 3.76}}}, "structure": {"cell": {"a": 3.736, "b": 7.592, "c": 6.576}, "sites": [["Pd", "2a", 0, 0.0853, 0], ["Pt", "2a", 0, 0.3345, 0.4077], ["Pt", "2b", 0.5, 0.17, 0.6715], ["Pt", "2b", 0.5, 0.3925, 0.0703], ["Ge", "2a", 0, 0.3663, 0.7918], ["Ge", "2b", 0.5, 0.1297, 0.2937]], "relaxed_in": "r²SCAN", "starting_structure": "a calculated one from the Alexandria database"}, "ground_state": {"method": "r²SCAN", "program": "our DFT code", "energy_above_hull_meV_per_atom": 35, "magnetic_order": "none"}, "notes_on_the_results": {"notes": ["At Pt3, a coarser mesh of k-points changes the gradient by 5%.", "By Löwdin's projections in our DFT code, Pt1's d orbitals hold 9.03 electrons, and dxy + dx²−y² − (dxz + dyz)/2 − dz² is +0.01, with z along the axis of Vzz; Pt2's d orbitals hold 9.04 electrons, and dxy + dx²−y² − (dxz + dyz)/2 − dz² is +0.02, with z along the axis of Vzz; Pt3's d orbitals hold 9.09 electrons, and dxy + dx²−y² − (dxz + dyz)/2 − dz² is −0.01, with z along the axis of Vzz. These counts move charge from anions to cations, so they compare only between sites with like neighbours, and to about 0.03 electron. A positive imbalance makes Vzz more positive, but uneven p orbitals, which aren't counted, often outweigh it.", "The gradient at Pd, Pt1, Pt2 and Pt3 is what is left of large parts that cancel. In our repeats of gradients over 0.3 × 10²¹ V/m² that passed our other checks, our DFT code's and VASP's sizes differed by over a quarter at 3 of 36 sites of Pd.", "At Pd, Ge1 and Ge2, a coarser mesh of k-points may change the gradient by up to a quarter, or by 0.04 × 10²¹ V/m² where it is small.", "We haven't compared a gradient at Pt1, Pt2 and Pt3 with measurement, so the known error doesn't cover it.", "Where the asymmetry is near 1, Vzz's sign and axis say little."]}, "run_times": {"this_property": ["Our DFT code, r²SCAN single point with electric field gradients (12 atoms, 1,008 k-points): 1.8 min on 4 vCPUs (Intel Xeon).", "Our DFT code, r²SCAN single point with electric field gradients on a coarser k-mesh as a check (12 atoms, 480 k-points): 85 s on 4 vCPUs (Intel Xeon).", "Our DFT code, r²SCAN single point (12 atoms, 480 k-points): 1.8 min on 4 vCPUs (AMD EPYC).", "Together these used 20 vCPU-minutes."]}}